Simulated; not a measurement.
{"property": "binding energies and charge levels of a defect pair", "host": "zinc-blende GaAs", "formula": "GaAs", "space_group": "F-43m", "defect": "Ga on a site of As next to Si on a site of As", "symbol": "Ga_As–Si_As", "method": "The defects' values and the gaps are calculated by DFT, and not measured. The main ones are the hybrid HSE06's, with r²SCAN's beside them where those were obtained. The program is the DFT code, a plane-wave PAW code, at 420 eV, with one mean-value k-point in each supercell. In every functional the cell is held at r²SCAN's lattice, and the host's sites and the distances between them are r²SCAN's. At each charge r²SCAN relaxed many starts in the small cell (sites, bonds made or broken, spins and random moves), and the best of those in the main cell. HSE06 then relaxed the best few at the charges that might be stable, with further starts where a carrier might settle on one atom. In the main cell the lowest states' energies add r²SCAN's change from that k-point to a 2×2×2 mesh. Charged cells have Kumagai and Oba's correction (Phys. Rev. B 89, 195205), by our own code, with the static permittivity. Band edges are the perfect crystal's in the same functional, a hybrid's from a coarse mesh plus r²SCAN's change to a fine one, and they aren't shifted to the measured gap. As a check of the size, r²SCAN's lowest structures were relaxed again in the large cell. There is no spin–orbit coupling, dispersion term or vibrational energy. Each run's spin is collinear and fixed. Open shells with no net spin were tried only on dangling bonds in a covalent crystal, or where some moments had turned over by themselves. Holes on separate anions were mostly tried only with parallel spins, so their net spin is undecided.", "known_error": "Against 60 measured levels of pairs, most of them in Si and none a deep one in an oxide, this method's HSE06 missed by 0.09 eV on average and by at most 0.42, so close levels or spins may be in the wrong order, and 14 of the 60 came out metastable or at or beyond a band's edge. Against 18 measured binding energies HSE06 missed by 0.21 eV on average and by at most 0.74, nearly always binding too strongly. Other functionals' values weren't checked against measurements. Levels in wide-gap oxides and nitrides are probably less sure, since they move with the share of exact exchange. The large cell moved about 95% of r²SCAN's levels and bindings by 0.09 eV or less, though it tends to move a layered host's further. Searching 61 defects again, with three times the random moves, found a lower state in HSE06 for 5 of them, by 0.2 to 0.5 eV, and at 7 of 183 stable charges.", "definitions": "The two parts are nearest neighbours of their kinds of site, and an interstitial lies beside its partner or on an atom beside it. A binding energy is the separate parts' energy less the pair's, so it's positive where they attract. At a fixed charge the parts share it in the cheapest way that their counted states allow, which may leave a hole (h⁺) or an electron (e⁻) to the crystal. At a given Fermi level each has its own stable charge, and electrons come and go at that level. A neutral defect is the lowest of its neutral state and its charged ones with their carriers given to the crystal, at the band's edge or self-trapped. Each charge has the lowest sites, shape and spin that were found for it, so a level may join states on unlike sites. Levels are thermodynamic. Stable charges, structures and unlabelled values are HSE06's. A level at or just beyond an edge is of a localised state, and may lie inside the real gap, above all where HSE06's is too narrow. Another functional's values are for the same charges, from its own valence band, and may lie outside its own gap. They're left out where no such state was obtained in it, or its lowest isn't counted. A state isn't counted if a carrier has over 30% of its weight spread on the far half of the atoms, so shallow, hydrogen-like levels are missing, and such a donor or acceptor shows as charged across the gap. Nor is one in which the host breaks down at an extreme charge, by joining its anions with more holes than the parts bring or by further atoms leaving their sites, though most that have a milder charge's shape do count, as do most pairs with v_O at +2. Such states weren't searched in full. A state's energy is its cell's less the perfect cell's, with its electrons exchanged at the valence band's top and no reservoir for its atoms. Its nearest atoms are in Å from its middle. An atom's moment is the spin in its share of the cell, which can be a neighbour's dangling bond's. A small v is a vacancy.", "notes_with_values_in_HSE06_unless_they_name_another_method": ["Some of these results are doubtful; see the notes after them."], "band_gap_eV": {"HSE06": 1.35, "r2SCAN": 0.96}, "binding_energies": {"at_fixed_charge": [{"reaction": "Ga_As(+1) + Si_As(-1) + h⁺ → Ga_As–Si_As(+1)", "binding_eV": {"HSE06": 0.49}}, {"reaction": "Ga_As(+1) + Si_As(-1) → Ga_As–Si_As(0)", "binding_eV": {"HSE06": 0.41, "r2SCAN": 0.36, "r2SCAN_in_the_large_cell": 0.37}}, {"reaction": "Ga_As(0) + Si_As(-1) → Ga_As–Si_As(-1)", "binding_eV": {"HSE06": 0.29, "r2SCAN": 0.18, "r2SCAN_in_the_large_cell": 0.22}}, {"reaction": "Ga_As(-1) + Si_As(-1) → Ga_As–Si_As(-2)", "binding_eV": {"HSE06": -0.12, "r2SCAN": -0.13, "r2SCAN_in_the_large_cell": -0.14}}, {"reaction": "Ga_As(-2) + Si_As(-1) → Ga_As–Si_As(-3)", "binding_eV": {"HSE06": -0.55, "r2SCAN": -0.54, "r2SCAN_in_the_large_cell": -0.53}}], "by_fermi_level_in_HSE06": [{"fermi_level": "the valence band's top", "reaction": "Ga_As(+1) + Si_As(-1) → Ga_As–Si_As(+1) + e⁻", "binding_eV": {"HSE06": 0.49}}, {"fermi_level": "mid-gap", "reaction": "Ga_As(-1) + Si_As(-1) → Ga_As–Si_As(-1) + e⁻", "binding_eV": {"HSE06": 0.05}}, {"fermi_level": "the conduction band's bottom", "reaction": "Ga_As(-2) + Si_As(-1) → Ga_As–Si_As(-3)", "binding_eV": {"HSE06": -0.55}}], "between_neutral_defects_in_HSE06": {"binding_eV": {"HSE06": 0.6}, "with_their_carriers_in_the_crystal": ["Si_As(-1)"]}, "further_apart_in_r2SCAN": {"charge": -3, "about": "Some pairings beyond nearest neighbours, on the nearest pair's kinds of site, each relaxed once at its spin, with no search. A negative energy means that it's bound more strongly.", "pairings": [{"sites_apart_Å": 5.67, "energy_above_the_nearest_pair_eV": {"r2SCAN": -0.18}}]}}, "stable_charges_in_HSE06": [1, 0, -1, -2, -3], "charge_transition_levels": [{"transition": "(+1/0)", "above_valence_band_eV": {"HSE06": 0.09, "r2SCAN": -0.03, "r2SCAN_in_the_large_cell": -0.04}, "below_conduction_band_in_HSE06_eV": 1.26}, {"transition": "(0/-1)", "above_valence_band_eV": {"HSE06": 0.31, "r2SCAN": 0.19, "r2SCAN_in_the_large_cell": 0.19}, "below_conduction_band_in_HSE06_eV": 1.04}, {"transition": "(-1/-2)", "above_valence_band_eV": {"HSE06": 0.85, "r2SCAN": 0.57, "r2SCAN_in_the_large_cell": 0.59}, "below_conduction_band_in_HSE06_eV": 0.5}, {"transition": "(-2/-3)", "above_valence_band_eV": {"HSE06": 1.15, "r2SCAN": 0.93, "r2SCAN_in_the_large_cell": 0.93}, "below_conduction_band_in_HSE06_eV": 0.2}], "parts_alone": {"Ga_As": {"stable_charges_in_HSE06": [1, 0, -1, -2], "charge_transition_levels": [{"transition": "(+1/0)", "above_valence_band_eV": {"HSE06": 0.2, "r2SCAN": 0.0, "r2SCAN_in_the_large_cell": 0.04}, "below_conduction_band_in_HSE06_eV": 1.15}, {"transition": "(0/-1)", "above_valence_band_eV": {"HSE06": 0.44, "r2SCAN": 0.26, "r2SCAN_in_the_large_cell": 0.23}, "below_conduction_band_in_HSE06_eV": 0.91}, {"transition": "(-1/-2)", "above_valence_band_eV": {"HSE06": 0.71, "r2SCAN": 0.53, "r2SCAN_in_the_large_cell": 0.54}, "below_conduction_band_in_HSE06_eV": 0.63}]}, "Si_As": {"stable_charges_in_HSE06": [-1], "charge_transition_levels": []}}, "states": [{"method": "HSE06, with r²SCAN's change to the finer mesh in its energy", "charge": 3, "stable_for_fermi_levels_eV": null, "net_spin_μB": 0, "structure": "One Ga lies between the sites, with 1 Si at 2.69 Å, 6 Ga at 2.81 to 3.52 Å and 2 As at 2.93 to 2.94 Å. One Si lies on a 4-fold site of As, with 5 Ga at 2.39 to 2.69 Å. A 4-fold site of As is empty, 1.69 Å from the Ga and 4.02 Å from the Si. Those two atoms are 2.69 Å apart.", "energy_eV": {"HSE06": 5299.071}, "of_which_Kumagai_Oba_correction_eV": 0.636}, {"method": "HSE06, with r²SCAN's change to the finer mesh in its energy", "charge": 2, "stable_for_fermi_levels_eV": null, "net_spin_μB": 1, "structure": "One Ga lies between the sites, with 3 Ga at 2.57 to 2.69 Å and 1 Si at 3.07 Å. One Si lies on a 4-fold site of As, with 4 Ga at 2.37 to 2.52 Å. Those two atoms are 3.07 Å apart. Its largest moments, in μB, are 0.25 on Ga, 0.13 on Ga and 0.13 on Ga.", "energy_eV": {"HSE06": 5298.94}, "of_which_Kumagai_Oba_correction_eV": 0.237}, {"method": "HSE06, with r²SCAN's change to the finer mesh in its energy", "charge": 1, "stable_for_fermi_levels_eV": [0.0, 0.09], "net_spin_μB": 2, "structure": "One Ga lies on a 4-fold site of As, with 4 Ga at 2.55 to 2.96 Å. One Si lies on a 4-fold site of As, with 4 Ga at 2.36 to 2.45 Å. Those two atoms are 4.05 Å apart. Its largest moments, in μB, are 0.53 on Ga, 0.20 on Ga, 0.16 on Ga and 0.15 on Ga.", "energy_eV": {"HSE06": 5298.83}, "of_which_Kumagai_Oba_correction_eV": 0.035, "nearest_atoms": ["Ga -1.44 -0.02 1.43", "Si 1.44 0.02 -1.43", "Ga 0.27 1.71 -0.26", "Ga 2.89 -1.28 -0.06", "Ga 0.07 -1.28 -2.88", "Ga 2.81 1.52 -2.80", "Ga -2.84 -1.41 -0.19", "Ga -2.80 1.66 2.83", "Ga 0.20 -1.41 2.87"], "next_state_found": {"method": "HSE06, with r²SCAN's change to the finer mesh in its energy", "higher_by_eV": {"HSE06": 0.03}, "net_spin_μB": 0, "structure": "One Ga lies on a 4-fold site of As, with 4 Ga at 2.41 to 3.00 Å. One Si lies on a 4-fold site of As, with 4 Ga at 2.38 to 2.47 Å. Those two atoms are 3.92 Å apart."}}, {"method": "HSE06, with r²SCAN's change to the finer mesh in its energy", "charge": 0, "stable_for_fermi_levels_eV": [0.09, 0.31], "net_spin_μB": 1, "structure": "One Ga lies on a 4-fold site of As, with 4 Ga at 2.40 to 3.00 Å. One Si lies on a 4-fold site of As, with 4 Ga at 2.36 to 2.45 Å. Those two atoms are 4.09 Å apart. Its largest moments, in μB, are 0.23 on Ga, 0.16 on Ga and 0.10 on Ga.", "energy_eV": {"HSE06": 5298.916}, "of_which_Kumagai_Oba_correction_eV": 0, "nearest_atoms": ["Ga 0.04 1.43 1.46", "Si -0.04 -1.43 -1.46", "Ga -1.72 -0.23 -0.31", "Ga 1.26 -0.06 -2.91", "Ga 1.27 -2.87 -0.09", "Ga 1.32 -0.16 2.73", "Ga -1.53 -2.80 -2.84", "Ga -1.65 2.81 2.66", "Ga 1.28 2.85 -0.21"], "next_state_found": {"method": "HSE06, with r²SCAN's change to the finer mesh in its energy", "higher_by_eV": {"HSE06": 0.11}, "net_spin_μB": 3, "structure": "One Ga lies on a 4-fold site of As, with 4 Ga at 2.56 to 2.57 Å. One Si lies on a 4-fold site of As, with 4 Ga at 2.38 to 2.40 Å. Those two atoms are 3.96 Å apart. Its largest moments, in μB, are 0.77 on Ga, 0.22 on Ga, 0.21 on Ga, 0.21 on Ga and 0.20 on Ga."}}, {"method": "HSE06, with r²SCAN's change to the finer mesh in its energy", "charge": -1, "stable_for_fermi_levels_eV": [0.31, 0.85], "net_spin_μB": 0, "structure": "One Si lies on a 4-fold site of As, with 4 Ga at 2.36 to 2.44 Å. One Ga lies on a 4-fold site of As, with 4 Ga at 2.39 to 2.99 Å. Those two atoms are 4.06 Å apart.", "energy_eV": {"HSE06": 5299.227}, "of_which_Kumagai_Oba_correction_eV": 0.12, "nearest_atoms": ["Si -0.04 -1.44 -1.44", "Ga 0.04 1.44 1.44", "Ga -1.73 -0.27 -0.28", "Ga 1.29 -0.07 -2.88", "Ga 1.28 -2.87 -0.06", "Ga 1.28 -0.14 2.73", "Ga 1.28 2.71 -0.16", "Ga -1.65 2.66 2.67", "Ga -1.51 -2.81 -2.81"], "next_state_found": {"method": "HSE06, with r²SCAN's change to the finer mesh in its energy", "higher_by_eV": {"HSE06": 0.07}, "net_spin_μB": 0, "structure": "One Ga lies on a 4-fold site of As, with 4 Ga at 2.38 to 2.59 Å. One Si lies on a 4-fold site of As, with 4 Ga at 2.39 to 2.48 Å. Those two atoms are 3.67 Å apart."}}, {"method": "HSE06, with r²SCAN's change to the finer mesh in its energy", "charge": -2, "stable_for_fermi_levels_eV": [0.85, 1.15], "net_spin_μB": 1, "structure": "One Si lies on a 4-fold site of As, with 4 Ga at 2.38 to 2.40 Å. One Ga lies on a 4-fold site of As, with 4 Ga at 2.39 to 2.54 Å. Those two atoms are 3.96 Å apart. Its largest moments, in μB, are 0.24 on Ga and 0.23 on Ga.", "energy_eV": {"HSE06": 5300.076}, "of_which_Kumagai_Oba_correction_eV": 0.413, "nearest_atoms": ["Si -0.01 -1.40 -1.40", "Ga 0.01 1.40 1.40", "Ga 1.36 -0.04 -2.79", "Ga 1.36 -2.79 -0.03", "Ga 1.36 2.75 -0.04", "Ga 1.35 -0.03 2.76", "Ga -1.48 -0.06 -0.06", "Ga -1.41 -2.78 -2.77", "Ga -1.50 2.72 2.74"]}, {"method": "HSE06, with r²SCAN's change to the finer mesh in its energy", "charge": -3, "stable_for_fermi_levels_eV": [1.15, 1.35], "net_spin_μB": 0, "structure": "One Ga lies on a 4-fold site of As, with 4 Ga at 2.37 to 2.38 Å. One Si lies on a 4-fold site of As, with 4 Ga at 2.36 to 2.39 Å. Those two atoms are 3.97 Å apart.", "energy_eV": {"HSE06": 5301.222}, "of_which_Kumagai_Oba_correction_eV": 0.873, "nearest_atoms": ["Ga 1.40 -1.41 0.00", "Si -1.40 1.41 0.00", "Ga -2.78 2.78 1.32", "Ga 2.80 -2.79 1.32", "Ga 0.01 0.00 1.31", "Ga 0.07 -2.78 -1.40", "Ga 2.78 -0.07 -1.40", "Ga -2.74 0.03 -1.40", "Ga -0.02 2.74 -1.40"]}], "search": {"charges_tried": [-5, -4, -3, -2, -1, 0, 1, 2, 3, 4, 5], "r2SCAN_relaxations_in_the_small_cell": 511, "r2SCAN_relaxations_in_the_main_cell": 66, "HSE06_relaxations": 27}, "host_crystal": {"lattice": "relaxed in r²SCAN", "primitive_cell_Å": ["2.8335 -2.8335 0.0000", "-2.8335 0.0000 -2.8333", "2.8335 2.8335 0.0000"], "atoms_Å": ["Ga 0.0000 0.0000 0.0000", "As 1.4167 -1.4167 -1.4167"], "static_permittivity_in_r2SCAN_xx_yy_zz": [13.6, 13.6, 13.6], "supercells": {"small": {"atoms": 64, "nearest_image_Å": 11.3}, "main": {"atoms": 216, "nearest_image_Å": 17.0, "matrix": [[3, 6, 3], [3, 0, 3], [3, 0, -3]], "k_point": [0.23, -0.23, -0.25]}, "large": {"atoms": 440, "nearest_image_Å": 23.7}}}, "notes_on_the_results": {"notes_with_values_in_HSE06_unless_they_name_another_method": ["Ga_As–Si_As(+1) has another spin within 0.1 eV, so its spin is undecided.", "Ga_As(+1) has another spin within 0.1 eV, so its spin is undecided.", "Ga_As(0) has another spin within 0.1 eV, so its spin is undecided."]}, "run_times": ["search of many r²SCAN relaxations, four at a time, in the small cell, 15 runs (64 atoms): 503 to 2,534 s each on 16 vCPUs (AMD EPYC).", "r²SCAN relaxation, in the main cell: 72 s on 32 vCPUs (AMD EPYC).", "r²SCAN relaxation, in the main cell, 67 runs: 6 to 21 s each on one H100.", "HSE06 band edges, in the primitive cell (2 atoms): 15 s on 32 vCPUs (AMD EPYC).", "r²SCAN band edges, in the primitive cell, 2 runs (2 atoms): 6 to 25 s each on 32 vCPUs (AMD EPYC).", "HSE06 relaxation, in the main cell, 28 runs: 16 to 115 s each on one H100.", "r²SCAN single point, in the main cell on 2×2×2 k-points: 273 s on 32 vCPUs (AMD EPYC).", "r²SCAN single point, in the main cell on 2×2×2 k-points, 33 runs: 11 to 24 s each on one H100.", "r²SCAN single point, in the main cell, 14 runs: 5 to 9 s each on one H100.", "r²SCAN relaxation, in the large cell, 6 runs: 14 to 88 s each on one H100."]}